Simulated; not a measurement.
{"formula": "La3CoSn7", "space_group": "Amm2", "property": "Mössbauer parameters", "of": {"nucleus": "119Sn"}, "method": {"name": "r²SCAN", "program": "dft", "known_error": "In our tests its isomer shifts missed 27 measured ones by 0.12 mm/s on average, and its splittings were typically a quarter off, and too large for tin(II)."}, "notes": ["The parameters are for atoms at rest. Velocities are for the γ ray of 23.87 keV. The splitting has the sign of eQVzz, for the excited level's tabulated quadrupole moment Q of −132 mb (Stone, IAEA, INDC(NDS)-0833, 2021). A site's number counts its element's sites in the structure's order.", "The isomer shift is against CaSnO₃ or SnO₂, from the density at the nucleus by a straight line that is fitted to the measured shifts of 27 sites. How well it ranks similar crystals hasn't been tested.", "Spin–orbit coupling is left out, which can move the gradients at and beside Sn. In our tests it moved some heavy elements' by next to nothing, and Bi's in Bi₂Se₃ by over half.", "The remaining notes are on the crystal's structure and ground state.", "r²SCAN puts the magnetic metals Cr, Fe and Co too low in energy beside many of their compounds, so one that has been made can seem unstable, most of all where that element is among its competing phases."], "structure": {"cell": {"a": 4.612, "b": 4.556, "c": 27.963}, "sites": [["La", "2a", 0, 0, 0], ["La", "2a", 0, 0, 0.3693], ["La", "2b", 0.5, 0, 0.6814], ["Co", "2b", 0.5, 0, 0.5568], ["Sn", "2a", 0, 0, 0.186], ["Sn", "2a", 0, 0, 0.5931], ["Sn", "2a", 0, 0, 0.7763], ["Sn", "2b", 0.5, 0, 0.0929], ["Sn", "2b", 0.5, 0, 0.2776], ["Sn", "2b", 0.5, 0, 0.4673], ["Sn", "2b", 0.5, 0, 0.9002]], "relaxed_in": "r²SCAN", "starting_structure": "a calculated one, made by putting other elements into a structure from the Materials Project or the Crystallography Open Database and relaxing it with the learned potential PET-OMat"}, "values": {"sites": {"Sn1": {"isomer_shift_mm_per_s": 2.5, "quadrupole_splitting_mm_per_s": -1.78, "Vzz_1e21_V_per_m2": 21.4, "asymmetry": 0.07, "Vzz_axis": "along c"}, "Sn2": {"isomer_shift_mm_per_s": 1.98, "quadrupole_splitting_mm_per_s": -1.92, "Vzz_1e21_V_per_m2": 22.9, "asymmetry": 0.28, "Vzz_axis": "along b"}, "Sn3": {"isomer_shift_mm_per_s": 2.34, "quadrupole_splitting_mm_per_s": 1.01, "Vzz_1e21_V_per_m2": -12.1, "asymmetry": 0.1, "Vzz_axis": "along c"}, "Sn4": {"isomer_shift_mm_per_s": 2.0, "quadrupole_splitting_mm_per_s": -2.2, "Vzz_1e21_V_per_m2": 25.9, "asymmetry": 0.38, "Vzz_axis": "along a"}, "Sn5": {"isomer_shift_mm_per_s": 2.37, "quadrupole_splitting_mm_per_s": 1.09, "Vzz_1e21_V_per_m2": -13.1, "asymmetry": 0.08, "Vzz_axis": "along c"}, "Sn6": {"isomer_shift_mm_per_s": 1.88, "quadrupole_splitting_mm_per_s": -0.8, "Vzz_1e21_V_per_m2": 8.99, "asymmetry": 0.69, "Vzz_axis": "along b"}, "Sn7": {"isomer_shift_mm_per_s": 2.18, "quadrupole_splitting_mm_per_s": 1.47, "Vzz_1e21_V_per_m2": -17.7, "asymmetry": 0.16, "Vzz_axis": "along a"}}, "mean_isomer_shift_mm_per_s": 2.18}, "ground_state": {"method": "r²SCAN", "program": "dft", "energy_above_hull_meV_per_atom": 7, "magnetic_order": "none"}, "notes_on_the_results": {"notes": ["At Sn3, a coarser mesh of k-points changes the quadrupole splitting by 0.05 mm/s.", "By Löwdin's projections, Sn1's valence shell holds 1.49 s and 2.43 p electrons, of which the p orbital along the axis of Vzz holds 0.67 electrons, and the two across it 0.88 each on average; Sn2's valence shell holds 1.41 s and 2.71 p electrons, of which the p orbital along the axis of Vzz holds 0.77 electrons, and the two across it 0.97 each on average; Sn4's valence shell holds 1.41 s and 2.72 p electrons, of which the p orbital along the axis of Vzz holds 0.75 electrons, and the two across it 0.98 each on average. These counts move charge from anions to cations, so they compare only between sites with like neighbours, and to about 0.03 electron. In our tests such counts followed large changes of a gradient, but not always those of about 10%. In a few test crystals an s electron was worth about +3.6 mm/s of shift, and a p electron −0.4."]}, "run_times": {"this_property": ["r²SCAN single point with electric field gradients, 2 runs (11 atoms): 34 s (432 k-points) and 39 s (630 k-points) on 16 vCPUs (AMD EPYC).", "r²SCAN single point (11 atoms, 432 k-points): 36 s on 16 vCPUs (AMD EPYC).", "Together these used 29 vCPU-minutes."]}}